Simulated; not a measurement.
{"formula": "AgZn2Al3", "space_group": "Cmc2_1", "property": "electric field gradients and quadrupole couplings", "method": {"name": "r²SCAN", "program": "dft", "known_error": "In our tests on 74 crystals, 83 quadrupole couplings of various elements lay typically 10% from the measured ones, and within 25% four times in five, though small ones can be far off."}, "notes": ["The gradients are for atoms at rest. Vzz is the tensor's principal value of largest size. A coupling is the size of eQVzz/h, for the isotope's tabulated quadrupole moment Q (Stone, IAEA, INDC(NDS)-0833, 2021). A site's number counts its element's sites in the structure's order."], "caution": "Some of these results are doubtful; see the notes after them.", "structure": {"cell": {"a": 11.216, "b": 6.163, "c": 5.875}, "sites": [["Ag", "4a", 0, 0.043, 0], ["Zn", "8b", 0.1175, 0.2821, 0.2989], ["Al", "4a", 0, 0.3679, 0.6893], ["Al", "8b", 0.2416, 0.0058, 0.0553]], "relaxed_in": "r²SCAN", "starting_structure": "a calculated one from the Alexandria database"}, "values": {"sites": {"Ag": {"Vzz_1e21_V_per_m2": -2.97, "asymmetry": 0.55}, "Zn": {"Vzz_1e21_V_per_m2": 1.29, "asymmetry": 0.89, "isotope": "67Zn", "quadrupole_coupling_size_MHz": 3.8, "highest_NQR_line_MHz": 1.02}, "Al1": {"Vzz_1e21_V_per_m2": -2.19, "asymmetry": 0.19, "Vzz_axis": "towards a neighbouring Ag", "isotope": "27Al", "quadrupole_coupling_size_MHz": 7.77, "highest_NQR_line_MHz": 2.31}, "Al2": {"Vzz_1e21_V_per_m2": -0.81, "asymmetry": 0.53, "Vzz_axis": "at 28° to its shortest bond (to Zn)", "isotope": "27Al", "quadrupole_coupling_size_MHz": 2.88, "highest_NQR_line_MHz": 0.824}}}, "ground_state": {"method": "r²SCAN", "program": "dft", "energy_above_hull_meV_per_atom": 87, "magnetic_order": "none"}, "notes_on_the_results": {"notes": ["By Löwdin's projections, Al1's p orbital along the axis of Vzz holds 0.97 electrons, and the two across it 0.71 each on average; Al2's p orbital along the axis of Vzz holds 0.92 electrons, and the two across it 0.80 each on average. These counts move charge from anions to cations, so they compare only between sites with like neighbours, and to about 0.03 electron. In our tests such counts followed large changes of a gradient, but not always those of about 10%.", "At Ag and Zn, a coarser mesh of k-points may change the gradient by up to a quarter, or by 0.04 × 10²¹ V/m² where it is small.", "Where the asymmetry is near 1, Vzz's sign and axis say little."]}, "run_times": {"this_property": ["r²SCAN single point with electric field gradients (12 atoms, 972 k-points): 18 s on 16 vCPUs (Intel Xeon).", "r²SCAN single point with electric field gradients (12 atoms, 432 k-points): 33 s on 4 vCPUs (AMD EPYC).", "r²SCAN single point (12 atoms, 432 k-points): 41 s on 4 vCPUs (AMD EPYC).", "Together these used 9.7 vCPU-minutes."]}}